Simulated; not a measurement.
{"formula": "Zr6FeAl2H10", "space_group": "P-62c", "property": "electric field gradients and quadrupole couplings", "method": {"name": "r²SCAN", "program": "dft", "known_error": "In our tests on 74 crystals, none a known magnet or with a U, 83 quadrupole couplings lay typically 10% from the measured ones, but small ones can be far off, and in four salts with nearly degenerate d orbitals Fe's Mössbauer splittings were mostly 1.6 to 3 times too large."}, "notes": ["The gradients are for atoms at rest. Vzz is the tensor's principal value of largest size. A coupling is the size of eQVzz/h, for the isotope's tabulated quadrupole moment Q (Stone, IAEA, INDC(NDS)-0833, 2021). A site's number counts its element's sites in the structure's order.", "The gradients are those of the magnetic state, whose order, uneven filling of the orbitals or slight distortion can give a site a gradient or an asymmetry that the structure's symmetry forbids. Where it makes a site's atoms differ, the largest is given. An NQR line leaves out the hyperfine field of that order, which would split it.", "Our tests had no ²H.", "The remaining notes are on the crystal's structure and ground state.", "r²SCAN can give a metal moments that are too large, or that the real one lacks, and can choose the wrong order."], "values": {"sites": {"Zr1": {"Vzz_1e21_V_per_m2": 6.34, "asymmetry": 0.02, "isotope": "91Zr", "quadrupole_coupling_size_MHz": 27.0, "highest_NQR_line_MHz": 8.09}, "Zr2": {"Vzz_1e21_V_per_m2": 4.46, "asymmetry": 0.05, "isotope": "91Zr", "quadrupole_coupling_size_MHz": 19.0, "highest_NQR_line_MHz": 5.69}, "Fe": {"Vzz_1e21_V_per_m2": -1.66, "asymmetry": 0.0}, "Al": {"Vzz_1e21_V_per_m2": 1.05, "asymmetry": 0.0, "Vzz_axis": "along c (towards a neighbouring Al)", "isotope": "27Al", "quadrupole_coupling_size_MHz": 3.73, "highest_NQR_line_MHz": 1.12}, "H1": {"Vzz_1e21_V_per_m2": 0.29, "asymmetry": 0.0, "isotope": "2H", "quadrupole_coupling_size_MHz": 0.02, "highest_NQR_line_MHz": 0.015}, "H2": {"Vzz_1e21_V_per_m2": 0.38, "asymmetry": 0.52, "isotope": "2H", "quadrupole_coupling_size_MHz": 0.026, "highest_NQR_line_MHz": 0.023}, "H3": {"Vzz_1e21_V_per_m2": 0.26, "asymmetry": 0.5, "isotope": "2H", "quadrupole_coupling_size_MHz": 0.018, "highest_NQR_line_MHz": 0.016}, "H4": {"Vzz_1e21_V_per_m2": -0.17, "asymmetry": 0.12, "isotope": "2H", "quadrupole_coupling_size_MHz": 0.012, "highest_NQR_line_MHz": 0.009}}}, "structure": {"cell": {"a": 8.115, "c": 7.104}, "sites": [["Zr", "6g", 0.2606, 0, 0], ["Zr", "6h", 0.049, 0.6235, 0.25], ["Fe", "2b", 0, 0, 0.25], ["Al", "4f", "1/3", "2/3", 0.5534], ["H", "2a", 0, 0, 0], ["H", "6g", 0.7184, 0, 0], ["H", "6h", 0.1167, 0.4089, 0.25], ["H", "6h", 0.2402, 0.1198, 0.25]], "relaxed_in": "r²SCAN", "starting_structure": "a calculated one from the Materials Cloud three-dimensional crystals database, as copied in the data set Massive Atomic Diversity"}, "ground_state": {"method": "r²SCAN", "program": "dft", "energy_above_hull_meV_per_atom": 130, "magnetic_order": "antiferromagnetic"}, "notes_on_the_results": {"notes": ["By Löwdin's projections, Al's p orbital along the axis of Vzz holds 0.75 electrons, and the two across it 0.86 each on average. These counts move charge from anions to cations, so they compare only between sites with like neighbours, and to about 0.03 electron. In our tests an imbalance of under 0.2 electron followed the gradient poorly.", "At Zr1, Zr2, Fe, H1, H2, H3 and H4, a coarser mesh of k-points may change the gradient by up to a quarter, or by 0.04 × 10²¹ V/m² where it is small."]}, "run_times": {"this_property": ["r²SCAN single point with electric field gradients, 2 runs (38 atoms, spin-polarised): 56 s (150 k-points) and 1.9 min (392 k-points) on 16 vCPUs (AMD EPYC).", "r²SCAN single point (38 atoms, 252 k-points, spin-polarised): 2.2 min on 16 vCPUs (AMD EPYC).", "Together these used 82 vCPU-minutes."]}}